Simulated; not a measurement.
{"formula": "SrBi2Nb2O9", "space_group": "Cmc2_1", "property": "relaxed structure and ground state", "method": {"name": "r²SCAN+D3", "program": "dft", "in_general": "The crystal is relaxed with density functional theory in a plane-wave PAW code, using r²SCAN+D3, with spin. That is r²SCAN, a meta-GGA functional, with the D3(BJ) correction for dispersion forces. DFT starts from a learned potential's guess (PET-MAD or PET-OMat) where that lies near the starting structure, and from the starting structure too where the guess goes far. A few collinear magnetic orders are tried wherever a moment survives, and the relaxation keeps the starting symmetry unless such an order lowers it. All this is at 0 K, for perfectly ordered crystals, without zero-point energy, spin–orbit coupling or a Hubbard U. D3 adds an attraction between pairs of atoms, whose strength goes by their elements and their numbers of neighbours. It is used with Becke–Johnson damping and without its three-body term. D4 has one, but its pair terms differ too, since they depend on charges and have other fitted numbers. In the binding between layers, chains or molecules, that difference outweighed the triples in about half of 38 crystals that we compared. For some elements the pairs' strength can change abruptly with the number of neighbours, which put steps of up to 75 meV per atom in the energies of their measured crystals as we scaled the cells. Such steps turned up with Cr, Mn, Fe, Co, Ni, Ge, Mo, Tc, Ru, Pd, In, Sn, W, Re, Tl and Pb, though seldom with some of them.", "caveats": ["Spin–orbit coupling, which is left out, may narrow this gap. In our tests on 266 insulators with bismuth, pooled over methods from PBE and r²SCAN to hybrids and G₀W₀, it took 0.45 eV off the gap in the median, and up to 1.7."]}, "structure": {"cell": {"a": 24.786, "b": 5.549, "c": 5.555}, "sites": [["Sr", "4a", 0, 0.2492, 0], ["Bi", "8b", 0.1997, 0.2211, 0.066], ["Nb", "8b", 0.0843, 0.2509, 0.4948], ["O", "4a", 0, 0.2973, 0.4644], ["O", "8b", 0.0683, 0.0212, 0.7407], ["O", "8b", 0.0855, 0.4705, 0.1941], ["O", "8b", 0.158, 0.1852, 0.4622], ["O", "8b", 0.2494, 0.4836, 0.2771]], "relaxed_in": "r²SCAN+D3", "starting_structure": "a calculated one from the Materials Project", "before_relaxation": {"space_group": "Cmc2_1", "cell": {"a": 25.405, "b": 5.648, "c": 5.688}, "sites": [["Sr", "4a", 0, 0.2484, 0], ["Bi", "8b", 0.2003, 0.2138, 0.0822], ["Nb", "8b", 0.0827, 0.2513, 0.4919], ["O", "4a", 0, 0.3065, 0.4506], ["O", "8b", 0.0653, 0.0242, 0.7326], ["O", "8b", 0.0863, 0.471, 0.1856], ["O", "8b", 0.1551, 0.1689, 0.4544], ["O", "8b", 0.2493, 0.4784, 0.291]]}}, "values": {"volume_Å3_per_atom": 13.64, "density_g_per_cm3": 7.26, "formation_energy_eV_per_atom": -2.525, "band_gap_eV": 2.79, "least_direct_gap_eV": 2.79, "magnetic_order": "none"}, "notes_on_the_results": {"notes": ["Relaxed SrBi₂Nb₂O₉: space group Cmc2_1, 28 atoms in the primitive cell, 13.64 Å³ per atom, 7.26 g/cm³", "Neighbours: Sr has 12 O at 2.52 to 3.13 Å [distorted SrO₁₂ cuboctahedron]. Bi has 6 O at 2.17 to 2.60 Å. Nb has 6 O at 1.87 to 2.11 Å [NbO₆ octahedron, uneven bonds, angles 81 to 101°]. O1 has 2 Nb at 2.11 Å (163° apart) and 4 Sr (2 at 2.52 to 2.59 and 2 at 2.99 to 3.04 Å). O2 has 2 Nb at 1.91 and 2.10 Å (157° apart) and 2 Sr at 2.56 and 2.63 Å. O3 has 2 Nb at 1.90 and 2.07 Å (162° apart) and 2 Sr at 2.68 and 3.13 Å. O4 has 1 Nb at 1.87 Å and 2 Bi at 2.44 and 2.54 Å. O5 has 4 Bi at 2.17 to 2.60 Å. The shortest Sr–Nb distance is 3.45 Å, Bi–Bi 3.71 Å, Bi–Nb 3.72 Å, Nb–Nb 3.92 Å and Sr–Sr 3.92 Å.", "Formation energy: −2.525 eV per atom, from fcc Sr (space group Fm-3m, ferromagnetic in r²SCAN+D3, unlike the real metal; the moments lower it by about 8 meV per atom), rhombohedral Bi (space group R-3m), bcc Nb (space group Im-3m) and O₂ molecules.", "Magnetism: no moments survive from a start with parallel spins.", "Band gap (r²SCAN+D3): 2.79 eV, direct, at the zone-boundary point k = (1, 0, 0). The conduction bands are as low at Γ, to within 0.01 eV. Spin–orbit coupling, which is left out, may narrow this gap. In our tests on 266 insulators with bismuth, pooled over methods from PBE and r²SCAN to hybrids and G₀W₀, it took 0.45 eV off the gap in the median, and up to 1.7. Here k is in the reciprocal axes of the conventional cell."]}, "run_times": {"this_calculation": ["The learned potential PET-MAD, first guess at the structure, which DFT may not use (28 atoms): 14 s on 4 vCPUs (AMD EPYC).", "r²SCAN+D3 single point (28 atoms, 36 k-points, spin-polarised): 27 s on 4 vCPUs (AMD EPYC).", "r²SCAN+D3 single point (28 atoms, 100 k-points): 12 s on 16 vCPUs (AMD EPYC).", "r²SCAN+D3 relaxation (28 atoms, 36 k-points, 7 steps): 19 s on 16 vCPUs (Intel Xeon).", "r²SCAN+D3 single point with band energies (28 atoms, 36 k-points, bands at 43 k-points): 22 s on 16 vCPUs (Intel Xeon).", "r²SCAN+D3 single point with band energies (28 atoms, 36 k-points, bands at 10 k-points): 19 s on 4 vCPUs (AMD EPYC).", "s-dftd3, D3 dispersion energies at several volumes (28 atoms): 1 s on 4 vCPUs (AMD EPYC).", "Together these used 18 vCPU-minutes."]}}